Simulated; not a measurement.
{"material": "amorphous B₂Si₂O₇ on 4H-SiC", "family": "amorphous insulators on GaN and silicon carbide", "design": {"channel": "4H-SiC", "host": "B", "guest": "Si", "share": 0.5, "nitrogen": 0}, "what": "one cell of amorphous B₂Si₂O₇", "formula": "B22O77Si22", "method": "Quenched from the melt with the learned potential PET-MAD, which also gave the vibrations, and relaxed with its cell in r²SCAN (our DFT code). The gap with vibrations is from one snapshot, so its difference from the gap at rest is noisy. A gap is at Γ. It passes over one filled level for every 20 anions, and up to as many empty ones that are spread over fewer than ten atoms. The optical permittivity is from r²SCAN in VASP.", "check_against_measurements": {"summary": "Barriers for holes were compared with 18 photoemission values from three groups, mostly of simple oxides on GaN. A change of insulator within one group's values was 0.63 eV off, against 1.03 eV for predicting no change, but among the metal oxides alone it was hardly better than predicting no change. Barriers for electrons failed the same check (1.6 eV off, no better than no change), and oxynitrides, the interface's own dipole and the other properties are unchecked.", "properties": {"barrier for holes": {"bar": "missed, with an error in a change of 0.63 eV, where 0.5 was allowed and predicting no change gives 1.03", "least_change_taken_as_resolved": "0.65 eV"}}, "failed": {"barrier for electrons": "an error in a change of 1.63 eV, against a bar of 0.50 and 1.60 for predicting no change"}}, "known_limit": "Against 12 measured cases on GaN and SiC, ten of this method's conduction edges were within about 0.8 eV, as often high as low. MgO's was about 3 eV too low, and that of an oxide of Al and Ti 1.5 eV too high. So a change in the barrier for electrons between insulators was no better than predicting none.", "caveats": ["By our own rule, a cell is partly crystallised if its cations' strongest Bragg peak is over half a perfect crystal's. Glassy ones have 0.15 to 0.4 of it, and some lie between.", "The hybrid's gaps of these glasses can miss those of real films by about 2 eV either way. Silica's is 9.9 eV against a measured 8.9 (Afanas'ev and Stesmans, 2000), and MgO's barriers on GaN are 2.3 eV for holes and 0.1 for electrons, against a measured 1.2 and 2.8 (Supardan and colleagues, 2019)."], "quench_ps": 13.8, "partly_crystallised": false, "density_g_cm3": 2.031, "optical_permittivity_zz": 2.113, "gap_ev": {"r2scan": 6.592, "hse06": 7.703, "dielectric_dependent_pbe0": 10.775, "dielectric_dependent_pbe0_with_vibrations": 10.325}, "cations": {"B": {"anions_around": 3.0, "median_bond_angstrom": 1.366}, "Si": {"anions_around": 4.0, "median_bond_angstrom": 1.619}}, "largest_force_left_ev_angstrom": 0.035, "structure_from_learned_potential": {"lattice_angstrom": [[11.915, 0.0, 0.0], [0.0, 11.915, 0.0], [0.0, 0.0, 11.915]], "sites_fractional": [["O", 0.7706, 0.5882, 0.4254], ["B", 0.0197, 0.056, 0.1403], ["Si", 0.211, 0.5271, 0.4202], ["B", 0.6499, 0.837, 0.3992], ["Si", 0.199, 0.7417, 0.7769], ["O", 0.5555, 0.4388, 0.9575], ["O", 0.0629, 0.193, 0.336], ["O", 0.7159, 0.0984, 0.1623], ["O", 0.336, 0.5317, 0.4742], ["Si", 0.1782, 0.68, 0.2277], ["O", 0.1137, 0.7836, 0.8735], ["Si", 0.9329, 0.1914, 0.3763], ["O", 0.3375, 0.4485, 0.926], ["O", 0.9098, 0.0781, 0.1164], ["Si", 0.0876, 0.8953, 0.944], ["B", 0.8061, 0.5322, 0.1373], ["O", 0.7543, 0.3327, 0.0016], ["B", 0.1719, 0.1628, 0.3547], ["O", 0.9442, 0.0848, 0.7179], ["Si", 0.4309, 0.6288, 0.4709], ["O", 0.8846, 0.7781, 0.4592], ["O", 0.9883, 0.2972, 0.6463], ["O", 0.47, 0.1022, 0.7513], ["O", 0.0729, 0.6231, 0.1629], ["O", 0.2978, 0.6446, 0.1732], ["O", 0.7012, 0.4296, 0.5642], ["Si", 0.7256, 0.909, 0.5908], ["O", 0.6567, 0.8152, 0.5142], ["Si", 0.4801, 0.1634, 0.874], ["O", 0.5544, 0.5792, 0.494], ["O", 0.9163, 0.6837, 0.2751], ["O", 0.4001, 0.7185, 0.5663], ["Si", 0.4415, 0.055, 0.0906], ["O", 0.9773, 0.6996, 0.6132], ["O", 0.2176, 0.4263, 0.3261], ["O", 0.214, 0.8462, 0.69], ["O", 0.202, 0.9677, 0.9728], ["O", 0.5949, 0.3488, 0.1564], ["B", 0.6881, 0.4553, 0.6749], ["Si", 0.8193, 0.7019, 0.3689], ["O", 0.3169, 0.3481, 0.1252], ["O", 0.5164, 0.1278, 0.1772], ["Si", 0.4273, 0.6502, 0.2194], ["B", 0.3035, 0.9082, 0.6526], ["Si", 0.4559, 0.5091, 0.8996], ["O", 0.1547, 0.6319, 0.7112], ["B", 0.9001, 0.773, 0.5723], ["B", 0.6484, 0.2696, 0.7648], ["Si", 0.9976, 0.1648, 0.62], ["O", 0.0395, 0.8551, 0.0655], ["O", 0.8569, 0.1043, 0.3056], ["O", 0.3083, 0.0908, 0.09], ["O", 0.4545, 0.6329, 0.9549], ["B", 0.0032, 0.0697, 0.8157], ["O", 0.6561, 0.1926, 0.6804], ["O", 0.5341, 0.7165, 0.7153], ["Si", 0.3003, 0.3351, 0.261], ["B", 0.4508, 0.7695, 0.6561], ["O", 0.1713, 0.3057, 0.9769], ["O", 0.1171, 0.5263, 0.5192], ["O", 0.5915, 0.9296, 0.3643], ["O", 0.4271, 0.3457, 0.3107], ["B", 0.8267, 0.0943, 0.1958], ["B", 0.4476, 0.8272, 0.0869], ["O", 0.6278, 0.4287, 0.3564], ["B", 0.621, 0.1222, 0.2246], ["B", 0.5603, 0.6044, 0.7265], ["O", 0.9772, 0.4927, 0.6762], ["O", 0.7405, 0.0117, 0.4991], ["O", 0.8381, 0.8458, 0.638], ["O", 0.4117, 0.8748, 0.6806], ["O", 0.495, 0.066, 0.9666], ["O", 0.8832, 0.3182, 0.3533], ["Si", 0.057, 0.5899, 0.626], ["O", 0.1275, 0.124, 0.6087], ["Si", 0.6503, 0.4089, 0.0471], ["B", 0.3871, 0.7197, 0.9251], ["O", 0.5904, 0.2428, 0.861], ["O", 0.875, 0.2934, 0.1577], ["O", 0.4532, 0.9289, 0.1356], ["O", 0.9288, 0.1512, 0.5048], ["O", 0.8884, 0.6004, 0.0988], ["B", 0.2036, 0.0676, 0.5432], ["O", 0.9993, 0.9705, 0.8726], ["B", 0.8568, 0.3039, 0.0436], ["B", 0.208, 0.0542, 0.0487], ["O", 0.6929, 0.3752, 0.7562], ["B", 0.0822, 0.8792, 0.1714], ["O", 0.2849, 0.0008, 0.5894], ["B", 0.8601, 0.3611, 0.2495], ["O", 0.0706, 0.1556, 0.8526], ["O", 0.4821, 0.5276, 0.7669], ["O", 0.1591, 0.8142, 0.2237], ["O", 0.8276, 0.4693, 0.2333], ["Si", 0.5752, 0.0814, 0.6652], ["O", 0.4877, 0.5302, 0.2117], ["O", 0.5369, 0.0792, 0.5337], ["Si", 0.0602, 0.2794, 0.9067], ["O", 0.9439, 0.2845, 0.9746], ["O", 0.7107, 0.7738, 0.3243], ["O", 0.3934, 0.8164, 0.9859], ["O", 0.6491, 0.9667, 0.689], ["Si", 0.3025, 0.333, 0.9895], ["O", 0.0494, 0.9766, 0.2209], ["O", 0.206, 0.0835, 0.4303], ["O", 0.1067, 0.1031, 0.082], ["B", 0.0064, 0.388, 0.7124], ["O", 0.3762, 0.2387, 0.9214], ["O", 0.6291, 0.1416, 0.3388], ["B", 0.961, 0.6366, 0.1802], ["O", 0.4286, 0.6904, 0.3497], ["O", 0.316, 0.7081, 0.8362], ["O", 0.7071, 0.5277, 0.083], ["Si", 0.6234, 0.0452, 0.4332], ["O", 0.2532, 0.2128, 0.2921], ["Si", 0.5339, 0.4119, 0.2609], ["Si", 0.6656, 0.5085, 0.4589], ["O", 0.1807, 0.6432, 0.3571], ["O", 0.0548, 0.3788, 0.8147], ["O", 0.4931, 0.7403, 0.1453], ["O", 0.6657, 0.5666, 0.7024]]}, "structure_after_r2scan": {"lattice_angstrom": [[11.35, 0.755, 0.133], [0.755, 12.682, 0.124], [0.133, 0.124, 11.909]], "sites_fractional": [["O", 0.769, 0.5776, 0.4198], ["B", 0.0232, 0.0688, 0.1369], ["Si", 0.1998, 0.5305, 0.4253], ["B", 0.6167, 0.8456, 0.4228], ["Si", 0.1861, 0.7472, 0.7776], ["O", 0.5587, 0.422, 0.9516], ["O", 0.0746, 0.1771, 0.33], ["O", 0.7124, 0.1101, 0.1641], ["O", 0.3308, 0.5398, 0.4712], ["Si", 0.1482, 0.6826, 0.2282], ["O", 0.0878, 0.7945, 0.8701], ["Si", 0.9387, 0.2132, 0.3694], ["O", 0.3303, 0.4365, 0.9311], ["O", 0.9124, 0.119, 0.119], ["Si", 0.0718, 0.9025, 0.9406], ["B", 0.7959, 0.5404, 0.1191], ["O", 0.7738, 0.3248, 0.0116], ["B", 0.1921, 0.1628, 0.3554], ["O", 0.9574, 0.1212, 0.7165], ["Si", 0.4202, 0.6287, 0.4735], ["O", 0.8647, 0.7529, 0.4686], ["O", 0.986, 0.3211, 0.6463], ["O", 0.4651, 0.1357, 0.763], ["O", 0.0517, 0.6336, 0.1525], ["O", 0.2816, 0.6584, 0.1766], ["O", 0.7207, 0.4205, 0.5603], ["Si", 0.7116, 0.9196, 0.5953], ["O", 0.6325, 0.8351, 0.5382], ["Si", 0.5129, 0.1644, 0.8864], ["O", 0.552, 0.5721, 0.497], ["O", 0.8832, 0.6901, 0.269], ["O", 0.3867, 0.7108, 0.5732], ["Si", 0.4683, 0.0237, 0.0706], ["O", 0.9504, 0.6836, 0.6357], ["O", 0.2116, 0.4288, 0.3421], ["O", 0.1991, 0.8444, 0.6882], ["O", 0.1996, 0.9418, 0.971], ["O", 0.6034, 0.3575, 0.1592], ["B", 0.7004, 0.4343, 0.6726], ["Si", 0.7952, 0.6944, 0.3774], ["O", 0.3109, 0.357, 0.1385], ["O", 0.5066, 0.0934, 0.1727], ["Si", 0.4153, 0.6518, 0.2253], ["B", 0.2921, 0.8982, 0.6556], ["Si", 0.4453, 0.4968, 0.9036], ["O", 0.1547, 0.6422, 0.716], ["B", 0.8827, 0.7614, 0.5804], ["B", 0.666, 0.257, 0.7549], ["Si", 0.0022, 0.1963, 0.6148], ["O", 0.0132, 0.8745, 0.062], ["O", 0.8458, 0.1485, 0.3068], ["O", 0.3257, 0.0501, 0.0594], ["O", 0.4338, 0.6095, 0.9671], ["B", 0.0205, 0.0856, 0.8102], ["O", 0.6481, 0.2012, 0.6609], ["O", 0.5296, 0.6915, 0.7187], ["Si", 0.3038, 0.3404, 0.2745], ["B", 0.4438, 0.7521, 0.6598], ["O", 0.1964, 0.2795, 0.9825], ["O", 0.112, 0.5306, 0.5338], ["O", 0.5568, 0.9385, 0.3817], ["O", 0.4366, 0.3489, 0.3176], ["B", 0.8223, 0.1252, 0.1992], ["B", 0.4716, 0.8062, 0.075], ["O", 0.638, 0.4256, 0.3587], ["B", 0.6072, 0.1123, 0.2233], ["B", 0.5556, 0.5834, 0.7313], ["O", 0.0025, 0.4928, 0.7141], ["O", 0.7239, 0.0059, 0.4919], ["O", 0.8328, 0.8506, 0.6361], ["O", 0.4062, 0.8561, 0.6829], ["O", 0.5371, 0.0548, 0.957], ["O", 0.9054, 0.338, 0.3325], ["Si", 0.0563, 0.5881, 0.6479], ["O", 0.1401, 0.1535, 0.5896], ["Si", 0.6583, 0.4051, 0.0446], ["B", 0.3843, 0.7069, 0.9294], ["O", 0.6321, 0.2193, 0.8586], ["O", 0.9385, 0.3275, 0.1338], ["O", 0.5065, 0.9006, 0.1012], ["O", 0.9253, 0.1916, 0.5028], ["O", 0.8586, 0.6207, 0.0902], ["B", 0.2154, 0.074, 0.5394], ["O", 0.9967, 0.9949, 0.8655], ["B", 0.8925, 0.3122, 0.0303], ["B", 0.2164, 0.0274, 0.0343], ["O", 0.7098, 0.3523, 0.7489], ["B", 0.0529, 0.8876, 0.1696], ["O", 0.2724, 0.9922, 0.5998], ["B", 0.8908, 0.3807, 0.2268], ["O", 0.1089, 0.1409, 0.847], ["O", 0.4704, 0.5217, 0.7714], ["O", 0.1091, 0.8086, 0.2334], ["O", 0.8302, 0.4791, 0.2132], ["Si", 0.5645, 0.1046, 0.6644], ["O", 0.477, 0.5309, 0.2257], ["O", 0.5111, 0.0972, 0.5396], ["Si", 0.0989, 0.2612, 0.8932], ["O", 0.9653, 0.2868, 0.9412], ["O", 0.6699, 0.7687, 0.3531], ["O", 0.4148, 0.7964, 0.9763], ["O", 0.6426, 0.9902, 0.6943], ["Si", 0.316, 0.3294, 0.0057], ["O", 0.0389, 0.9859, 0.2141], ["O", 0.2385, 0.0827, 0.427], ["O", 0.1182, 0.0925, 0.0749], ["B", 0.0353, 0.3859, 0.7165], ["O", 0.4235, 0.2422, 0.9638], ["O", 0.6016, 0.1327, 0.3361], ["B", 0.932, 0.6486, 0.1715], ["O", 0.4109, 0.6926, 0.3542], ["O", 0.3073, 0.7132, 0.8431], ["O", 0.7011, 0.5217, 0.06], ["Si", 0.5947, 0.0473, 0.4354], ["O", 0.2675, 0.2254, 0.3058], ["Si", 0.5383, 0.4154, 0.2676], ["Si", 0.6728, 0.4996, 0.4579], ["O", 0.148, 0.6349, 0.3543], ["O", 0.1172, 0.3448, 0.7923], ["O", 0.4919, 0.7253, 0.1514], ["O", 0.6675, 0.5371, 0.7082]]}, "run_times": ["r²SCAN and HSE06 on the channel's crystal in our DFT code (8 atoms): 8 s on 16 vCPUs (Intel Xeon).", "melt, quench and vibrations of the glass with PET-MAD, 6 runs (121 atoms): 1,122 to 1,188 s each on 4 vCPUs (Intel Xeon).", "r²SCAN relaxation of the glass in our DFT code, 6 runs (121 atoms): 136 to 361 s each on 16 vCPUs (AMD EPYC, Intel Xeon).", "levels of the glass in our DFT code, once with HSE06 and twice with dielectric-dependent PBE0, 6 runs (121 atoms): 180 to 384 s each on 16 vCPUs (AMD EPYC, Intel Xeon).", "melt and quench of the insulator on the channel with PET-MAD, 10 runs (290 atoms): 1,179 to 2,809 s each on 16 vCPUs (AMD EPYC).", "r²SCAN relaxation of the stack in our DFT code, 10 runs (386 atoms): 188 to 384 s each on 16 vCPUs (AMD EPYC, Intel Xeon)."]}